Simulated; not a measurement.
{"formula": "Mn5Sn(PO4)6", "space_group": "P1", "property": "band gap and magnetic moments under pressure", "method": {"name": "r²SCAN+U (U = 1.7 eV on Mn), from cells of slightly less and more volume with the shape and atoms relaxed, at 0 K", "program": "dft", "known_error": "In our tests of r²SCAN on nine mostly stiff crystals without moments, the gap's dE/d ln V was on average 1.0 eV from the measured one and its dE/dP 7 meV per GPa, though a soft crystal's error per GPa can be many times that, and those tests say nothing of a magnet's slopes."}, "notes": ["The slopes leave out spin–orbit coupling, which can change them.", "The remaining notes are on the crystal's structure and ground state.", "In our tests on oxides of divalent Mn or Ni, the gap in r²SCAN with a U was mostly too narrow, by up to 1.8 eV.", "r²SCAN+U can choose the wrong magnetic order, or give one to a crystal that really has none.", "With a U, an order of the d orbitals can distort a crystal far more than it really does."], "caution": "Some of these results are doubtful; see the notes after them.", "values": {"gap_slope_with_pressure_meV_per_GPa": null, "gap_slope_with_log_volume_eV": null, "least_direct_gap_slope_with_log_volume_eV": null, "log_moment_slope_with_log_volume": 0.2, "hydrostatic_bulk_modulus_GPa": 131}, "structure": {"cell": {"a": 8.506, "b": 8.508, "c": 8.564, "alpha": 61.09, "beta": 60.25, "gamma": 60.05}, "sites": [["Mn", "1a", 0, 0, 0], ["Mn", "1a", 0.1367, 0.5736, 0.1392], ["Mn", "1a", 0.2854, 0.1375, 0.2853], ["Mn", "1a", 0.4891, 0.5041, 0.4982], ["Mn", "1a", 0.6387, 0.0837, 0.6319], ["Sn", "1a", 0.7823, 0.6393, 0.7855], ["P", "1a", 0.1011, 0.8254, 0.6783], ["P", "1a", 0.1887, 0.3184, 0.5901], ["P", "1a", 0.3871, 0.8255, 0.0981], ["P", "1a", 0.5993, 0.3037, 0.9029], ["P", "1a", 0.6739, 0.8138, 0.3949], ["P", "1a", 0.8942, 0.3163, 0.1878], ["O", "1a", 0.0262, 0.5073, 0.6133], ["O", "1a", 0.0637, 0.3254, 0.2052], ["O", "1a", 0.0855, 0.8138, 0.8706], ["O", "1a", 0.1413, 0.0029, 0.5155], ["O", "1a", 0.1556, 0.1445, 0.7494], ["O", "1a", 0.2062, 0.3259, 0.3965], ["O", "1a", 0.2188, 0.815, 0.0813], ["O", "1a", 0.2477, 0.6377, 0.6462], ["O", "1a", 0.3278, 0.0082, 0.1378], ["O", "1a", 0.383, 0.3171, 0.5645], ["O", "1a", 0.4015, 0.3203, 0.0693], ["O", "1a", 0.4553, 0.6434, 0.2418], ["O", "1a", 0.5178, 0.0002, 0.3301], ["O", "1a", 0.5476, 0.8465, 0.899], ["O", "1a", 0.5818, 0.2871, 0.7439], ["O", "1a", 0.6195, 0.6384, 0.4772], ["O", "1a", 0.6221, 0.4933, 0.8497], ["O", "1a", 0.6909, 0.8399, 0.5541], ["O", "1a", 0.729, 0.3158, 0.3784], ["O", "1a", 0.7619, 0.1311, 0.9626], ["O", "1a", 0.849, 0.4984, 0.0243], ["O", "1a", 0.8685, 0.7839, 0.2372], ["O", "1a", 0.9001, 0.8455, 0.6961], ["O", "1a", 0.9447, 0.1353, 0.1551]], "relaxed_in": "r²SCAN+U (U = 1.7 eV on Mn)", "starting_structure": "a calculated one from the Materials Project"}, "ground_state": {"method": "r²SCAN+U", "program": "dft", "energy_above_hull_meV_per_atom": 42, "band_gap_eV": 0.68, "band_gap_with_spin_orbit_eV": 0.68, "magnetic_order": "ferrimagnetic"}, "notes_on_the_results": {"notes": ["With 2% less and more volume (steps of 0.02 in ln V), and the shape and atoms relaxed, in the same magnetic order, the pressure changes by +2.66 and −2.58 GPa, which is a bulk modulus of 131 GPa. Each 1% of volume changes a by 0.30%, b by 0.34% and c by 0.31%, and the angles too.", "The r²SCAN+U gap changes by +79 meV when squeezed and by −47 meV when stretched. Those make no single slope. The squeezed side alone gives a dE/d ln V of −3.96 eV and the stretched side −2.35, and neither counts as a result.", "The least direct gap changes by +25 meV when squeezed and by −9 meV when stretched. Those make no single slope. The squeezed side alone gives a dE/d ln V of −1.27 eV and the stretched side −0.46, and neither counts as a result.", "The integral of the spin density's size, which is 0.60 μB per atom, changes by −0.34% when squeezed and by +0.45% when stretched, so d ln m/d ln V is 0.20. The net moment doesn't change.", "The remaining notes are on the crystal's structure and ground state.", "The crystal's relaxation began in space group R3 with 36 atoms in the primitive cell, and didn't keep that symmetry."]}, "run_times": {"this_property": ["r²SCAN+U relaxation in a fixed cell, 11 runs (36 atoms, 5×5×5 k-mesh, spin-polarised): from 2.4 min (1 step) to 10 min (10 steps) on 16 vCPUs (AMD EPYC), summing to 86 min.", "r²SCAN+U single point with band energies, 3 runs (36 atoms, 5×5×5 k-mesh, spin-polarised): from 2.1 min to 2.7 min (both of those: bands at 50 k-points) on 16 vCPUs (AMD EPYC), summing to 7.0 min.", "Together these used 25 vCPU-hours."]}}